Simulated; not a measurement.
{"formula": "Nb14WSb", "space_group": "Cmmm", "property": "relaxed structure and formation energy", "method": {"name": "r²SCAN", "program": "dft", "known_error": "On alloys and other crystals with few anions or none in our tests, it missed measured formation enthalpies by 0.05 eV per atom and volumes by 1.5% on average. Its competing phases and elements may have used any of our builds. Put on one zero, their energies agreed within 0.13 meV per atom in nine of ten, but about one magnetic run in fifty ended in another state."}, "notes": ["A learned potential took the relaxation's first steps, and DFT finished it. No distortion of lower symmetry was looked for, except any that an order of spins or orbitals brings, so the crystal may be unstable against one.", "The values with spin–orbit coupling rest on a further run, with no atom moved. All the others leave it out.", "The hull is built from a list of measured and predicted phases of these elements, in the same method. Most of those were relaxed by a learned potential and then loosely by DFT, which in a few left the potential's cell as it was.", "In our tests the cohesive energies of 22 transition metals missed by 0.4 eV per atom on average, and a compound carries its elements' errors in proportion.", "The states at the Fermi level are averaged over about 0.1 eV.", "A label such as Nb1 counts that element's sites, in the structure's order.", "The formation energy is relative to bcc Nb, bcc W and rhombohedral Sb.", "Our list of phases has no other structure of this formula, so none was compared."], "structure": {"cell": {"a": 6.688, "b": 9.252, "c": 9.319}, "sites": [["Nb", "2a", 0, 0, 0], ["Nb", "2b", 0.5, 0, 0], ["Nb", "4e", 0.25, 0.25, 0], ["Nb", "4f", 0.25, 0.25, 0.5], ["Nb", "8n", 0, 0.246, 0.253], ["Nb", "8o", 0.2628, 0, 0.2495], ["W", "2c", 0.5, 0, 0.5], ["Sb", "2d", 0, 0, 0.5]], "relaxed_in": "r²SCAN", "before_relaxation": {"source": "a calculated one from the Alexandria database", "space_group": "Cmmm", "cell": {"a": 6.715, "b": 9.305, "c": 9.338}, "sites": [["Nb", "2a", 0, 0, 0], ["Nb", "2b", 0.5, 0, 0], ["Nb", "4e", 0.25, 0.25, 0], ["Nb", "4f", 0.25, 0.25, 0.5], ["Nb", "8n", 0, 0.2463, 0.2528], ["Nb", "8o", 0.2631, 0, 0.2497], ["W", "2c", 0.5, 0, 0.5], ["Sb", "2d", 0, 0, 0.5]]}}, "values": {"formation_energy_eV_per_atom": -0.052, "energy_above_hull_meV_per_atom": 46, "cohesive_energy_eV_per_atom": 6.34, "band_gap_eV": 0.0, "states_at_fermi_level_per_eV_per_atom": 1.0, "unenhanced_sommerfeld_coefficient_mJ_per_K2_per_mol_of_atoms": 2.35, "density_g_per_cm3": 9.25, "volume_Å3_per_atom": 18.02, "magnetic_order": "none", "formation_energy_with_spin_orbit_eV_per_atom": -0.05, "band_gap_with_spin_orbit_eV": 0.0, "states_at_fermi_level_with_spin_orbit_per_eV_per_atom": 1.0, "dimensions_of_bonding": 3, "is_polar": false, "nearest_neighbours_Å": {"Nb–Nb": 2.81, "Nb–W": 2.82, "Nb–Sb": 2.85}, "neighbours": {"Nb1, Nb2 and Nb3": "14 Nb (8 at 2.81 to 2.91 and 6 at 3.28 to 3.34 Å)", "Nb4": "10 Nb (4 at 2.85, 4 at 3.29 and 2 at 3.34 Å), 2 Sb at 2.85 Å and 2 W at 2.85 Å", "Nb5": "12 Nb (8 at 2.84 to 2.89 and 4 at 3.28 to 3.34 Å), 1 Sb at 3.24 Å and 1 W at 3.29 Å", "Nb6": "12 Nb at 2.81 to 3.52 Å, 1 W at 2.82 Å and 1 Sb at 2.92 Å", "W": "12 Nb (4 at 2.82, 4 at 2.85 and 4 at 3.29 Å) and 2 Sb at 3.34 Å", "Sb": "12 Nb (4 at 2.85, 4 at 2.92 and 4 at 3.24 Å) and 2 W at 3.34 Å"}, "lowest_mixture_of_other_formulas": [{"formula": "Nb", "share_of_atoms": 0.625}, {"formula": "Nb3Sb", "space_group": "Pm-3n", "share_of_atoms": 0.25, "formation_energy_eV_per_atom": -0.364, "structure_is_from": "the Materials Project"}, {"formula": "NbW", "space_group": "Fd-3m", "share_of_atoms": 0.125, "formation_energy_eV_per_atom": -0.058, "structure_is_from": "OQMD"}], "energy_above_that_mixture_meV_per_atom": 46}, "notes_on_the_results": {"notes": ["No lower state came from starting with parallel or opposed spins."]}, "run_times": {"relaxation_and_ground_state": ["The learned potential PET-MAD, first guess at the structure, which DFT may not use (16 atoms): 14 s on 4 vCPUs (AMD EPYC).", "r²SCAN single point, 2 runs (16 atoms): 20 s (108 k-points, light settings) and 35 s (32 k-points, spin-polarised) on 4 vCPUs (Intel Xeon).", "r²SCAN single point, 22 runs (16 atoms): from 6 s to 46 s (both of those: 108 k-points, spin-polarised, light settings) on 16 vCPUs, summing to 6.0 min.", "r²SCAN relaxation, 2 runs (16 atoms): 26 s (144 k-points, 6 steps) and 64 s (768 k-points, 5 steps) on 16 vCPUs (Intel Xeon).", "r²SCAN single point with band energies (16 atoms, 144 k-points, bands at 140 k-points): 29 s on 16 vCPUs (Intel Xeon).", "r²SCAN single point with density of states (16 atoms, 108 k-points, 864-point k-mesh for the density of states): 27 s on 16 vCPUs (Intel Xeon).", "r²SCAN+SOC single point with density of states (16 atoms, 108 k-points, 864-point k-mesh for the density of states): 98 s on 16 vCPUs (Intel Xeon).", "Together these used 2.8 vCPU-hours."]}}